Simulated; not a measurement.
{"material": "amorphous Zr₀.₇La₀.₃O₁.₁₃N₀.₄₈ on monolayer MoS₂", "family": "amorphous insulators on monolayer channels", "design": {"channel": "MoS2", "host": "Zr", "guest": "La", "share": 0.3, "nitrogen": 0.3}, "what": "one periodic stack of amorphous Zr₀.₇La₀.₃O₁.₁₃N₀.₄₈ and monolayer MoS₂, with two interfaces", "formula": "La12Mo12Zr28H8N20O48S24", "method": "A stack is periodic, with one perfect trigonal prismatic sheet of 12 formula units between the two faces of a film of the insulator. The film was melted and quenched alone by the learned potential PET-MAD, with every mass set to 25 u, and four hydrogens on each face, which extra anions balance (two H₂O in an oxide). Restraints kept it within 21 Å, the anions apart, and each hydrogen on an anion near its face. That potential, with D3's dispersion, laid the sheet on the film and set the stack's height. Then r²SCAN+rVV10 relaxed its atoms for up to about eight steps at Γ, and r²SCAN at one other k-point lined up the sheet and the film's middle by the potentials at their atoms. The insulator's edges are medians over 6 cells of the glass alone, which PET-MAD quenched and r²SCAN relaxed. They are from PBE0 with 1/ε∞ of exact exchange, in one snapshot of PET-MAD's zero-point and 300 K vibrations. The sheet is cut from the 2H crystal, as r²SCAN+rVV10 relaxes that. Its edges are the free sheet's in HSE06, each moved as spin–orbit coupling moves r²SCAN's. The code is our DFT code, but for the crystal, the spin–orbit shifts and the glass's ε∞, which are VASP's.", "check_against_measurements": {"summary": "This method failed its check, against 20 barriers for holes by photoemission on MoS₂ and WS₂ of one or more layers. A change of insulator was 1.31 eV off (root mean square), where 0.5 was allowed and predicting no change gives 1.28. The values were 1.0 eV off, and the worst, one each of TiO₂ and ZnO, 2.5 eV. Three changes of channel on silica were 0.95 eV off, against 0.57. Six conduction edges by internal photoemission were from 0.4 eV too low to 1.4 eV too high. These figures are from before hydrogen was tethered to the anions in the melt. The channel's gap, which the barrier for electrons subtracts, is unchecked, as are the density, the permittivity and the bonds.", "properties": {}}, "caveats": ["The barriers rest on the dipoles of the film's faces, which the potential and the assumed amount of hydrogen set, and the standard errors leave that out. The potential feels no long-range field, and nothing keeps a film unpolarised. So a stack's barriers are for the film's middle, between faces whose own can differ by 2 eV. An insulator that is grown on a sheet may meet it quite differently, and its screening of the sheet's gap isn't included.", "A stack has a gap if r²SCAN gives it over 0.3 eV at its one k-point. The others are averaged in, and the mean is unsound if they are the majority.", "By our own rule, a cell is partly crystallised if its cations' strongest Bragg peak is over half a perfect crystal's. Glassy ones have 0.15 to 0.4 of it, and some lie between.", "The hybrid's gaps of these glasses can miss those of real films by about 2 eV either way. Silica's is 9.9 eV against a measured 8.9 (Afanas'ev and Stesmans, 2000).", "The quick quench leaves defects in some films, such as molecules of water, or silicon with under four anions."], "against_photoemission": "This very pair wasn't compared. In the check's ZrO₂ on monolayer MoS₂, the barrier for holes is 1.51 eV below one group's measured value. In the check's ZrO₂ on multilayer MoS₂, the barrier for holes is 0.23 eV above one group's measured value. Those two groups' measurements conflict by about 1.7 eV, once the calculated change with thickness is allowed for. Nitrogen moves the valence edge, and this design may miss by another amount.", "this_stack": {"electron_barrier_ev": 2.758, "hole_barrier_ev": -0.966, "r2scan_gap_at_one_k_point_ev": 0.623}, "mean_of_all_stacks": {"electron_barrier_ev": 2.581, "hole_barrier_ev": -0.789, "percent_with_a_gap": 93.75}, "partly_crystallised": false, "strongest_bragg_peak_of_the_cations": 0.323, "closest_pair_across_without_hydrogen": {"atoms": "S–O", "angstrom": 2.85}, "hydrogens_on_no_anion": 0, "oxygens_with_two_or_more_hydrogens": 0, "quench_ps": 14.7, "structure_from_learned_potential": {"lattice_angstrom": [[11.0, 0.0, 0.0], [-5.5, 9.526, 0.0], [0.0, 0.0, 25.53]], "sites_fractional": [["Mo", 0.1422, 0.6819, 0.0451], ["S", 0.8102, 0.3504, 0.9826], ["S", 0.8087, 0.347, 0.1044], ["Mo", 0.309, 0.0158, 0.0435], ["S", 0.9751, 0.6844, 0.9868], ["S", 0.9744, 0.6821, 0.1061], ["Mo", 0.1424, 0.1814, 0.0431], ["S", 0.8091, 0.8497, 0.984], ["S", 0.8067, 0.8493, 0.1054], ["Mo", 0.305, 0.5125, 0.0442], ["S", 0.975, 0.181, 0.982], ["S", 0.9759, 0.182, 0.1041], ["Mo", 0.4738, 0.8497, 0.0444], ["S", 0.1409, 0.5163, 0.9828], ["S", 0.1398, 0.5126, 0.1053], ["Mo", 0.4752, 0.3477, 0.043], ["S", 0.1421, 0.0142, 0.9832], ["S", 0.1436, 0.0176, 0.105], ["Mo", 0.6406, 0.681, 0.0439], ["S", 0.3089, 0.3486, 0.9819], ["S", 0.3083, 0.3467, 0.1042], ["Mo", 0.808, 0.0153, 0.0437], ["S", 0.4686, 0.6808, 0.9849], ["S", 0.4736, 0.6809, 0.1047], ["Mo", 0.6424, 0.1816, 0.0429], ["S", 0.307, 0.848, 0.9835], ["S", 0.3089, 0.8518, 0.1046], ["Mo", 0.8081, 0.5146, 0.0448], ["S", 0.476, 0.1816, 0.9816], ["S", 0.4771, 0.1829, 0.1038], ["Mo", 0.9755, 0.8507, 0.0454], ["S", 0.6432, 0.5143, 0.983], ["S", 0.6401, 0.5139, 0.1048], ["Mo", 0.9757, 0.3484, 0.0433], ["S", 0.6413, 0.0135, 0.9824], ["S", 0.6425, 0.0169, 0.1044], ["La", 0.1324, 0.4732, 0.7085], ["La", 0.3685, 0.3146, 0.4598], ["Zr", 0.0167, 0.7946, 0.3626], ["Zr", 0.1193, 0.6129, 0.4652], ["O", 0.8076, 0.9497, 0.6352], ["Zr", 0.2627, 0.9714, 0.4535], ["O", 0.9814, 0.2265, 0.6887], ["N", 0.0083, 0.6421, 0.8706], ["O", 0.3208, 0.6507, 0.4644], ["Zr", 0.4745, 0.1339, 0.6993], ["O", 0.6844, 0.9388, 0.5361], ["N", 0.7639, 0.7813, 0.7981], ["O", 0.3159, 0.1242, 0.8416], ["O", 0.3582, 0.6152, 0.7462], ["Zr", 0.5795, 0.4053, 0.5742], ["N", 0.0145, 0.2843, 0.5212], ["O", 0.3069, 0.7954, 0.8599], ["O", 0.6952, 0.4746, 0.6378], ["Zr", 0.4455, 0.7694, 0.4042], ["Zr", 0.6643, 0.5021, 0.3788], ["N", 0.0143, 0.9822, 0.7247], ["O", 0.7324, 0.1586, 0.4656], ["O", 0.422, 0.9276, 0.4266], ["O", 0.9267, 0.044, 0.4258], ["O", 0.6391, 0.4744, 0.4518], ["O", 0.9223, 0.8864, 0.5424], ["O", 0.2258, 0.2956, 0.7481], ["N", 0.2674, 0.0615, 0.671], ["O", 0.1478, 0.3943, 0.847], ["O", 0.8093, 0.725, 0.4006], ["N", 0.0136, 0.5966, 0.5322], ["O", 0.2175, 0.093, 0.4998], ["La", 0.7752, 0.4551, 0.7233], ["O", 0.6907, 0.9579, 0.727], ["O", 0.4309, 0.1833, 0.5807], ["O", 0.6685, 0.3158, 0.3658], ["Zr", 0.7944, 0.8437, 0.7261], ["O", 0.5872, 0.8946, 0.8347], ["O", 0.8634, 0.5722, 0.3412], ["Zr", 0.925, 0.7301, 0.8125], ["N", 0.4459, 0.9977, 0.7587], ["N", 0.1801, 0.0092, 0.3841], ["Zr", 0.2015, 0.3603, 0.5832], ["La", 0.388, 0.6393, 0.8415], ["N", 0.9883, 0.4469, 0.42], ["O", 0.5495, 0.0344, 0.6457], ["Zr", 0.4383, 0.4637, 0.7283], ["O", 0.8945, 0.7076, 0.7147], ["O", 0.2958, 0.4035, 0.6576], ["N", 0.3077, 0.7102, 0.2159], ["Zr", 0.9578, 0.2487, 0.4426], ["Zr", 0.6142, 0.1271, 0.4058], ["O", 0.9687, 0.4568, 0.7645], ["N", 0.5207, 0.3276, 0.7335], ["Zr", 0.8867, 0.041, 0.5617], ["Zr", 0.7694, 0.8904, 0.8595], ["La", 0.5409, 0.3411, 0.8357], ["O", 0.3388, 0.6515, 0.3409], ["O", 0.1984, 0.2539, 0.3031], ["O", 0.0761, 0.8237, 0.6173], ["O", 0.1263, 0.8206, 0.7787], ["O", 0.4665, 0.1623, 0.4473], ["Zr", 0.8943, 0.4015, 0.3509], ["O", 0.3744, 0.731, 0.5938], ["Zr", 0.1752, 0.6994, 0.5951], ["O", 0.83, 0.2016, 0.3691], ["Zr", 0.2657, 0.423, 0.3439], ["O", 0.4661, 0.4657, 0.364], ["O", 0.2069, 0.7301, 0.6774], ["Zr", 0.6626, 0.0697, 0.7931], ["Zr", 0.2202, 0.0378, 0.5794], ["La", 0.1199, 0.178, 0.8256], ["O", 0.6178, 0.9384, 0.3683], ["La", 0.4597, 0.7966, 0.684], ["Zr", 0.1165, 0.865, 0.6996], ["O", 0.772, 0.5232, 0.8116], ["N", 0.9716, 0.9046, 0.8652], ["N", 0.6746, 0.6141, 0.552], ["N", 0.0876, 0.7619, 0.4332], ["O", 0.1323, 0.7778, 0.3046], ["O", 0.7094, 0.3406, 0.5459], ["O", 0.6813, 0.2295, 0.8355], ["O", 0.6088, 0.6687, 0.6919], ["Zr", 0.7796, 0.1165, 0.6697], ["Zr", 0.3043, 0.9406, 0.8189], ["N", 0.9119, 0.9251, 0.3278], ["Zr", 0.0884, 0.1116, 0.3601], ["O", 0.6131, 0.6899, 0.8879], ["N", 0.0765, 0.449, 0.2991], ["O", 0.4565, 0.4794, 0.8061], ["La", 0.9374, 0.394, 0.8489], ["La", 0.8542, 0.6806, 0.4901], ["O", 0.8043, 0.182, 0.5949], ["N", 0.1624, 0.3048, 0.4052], ["La", 0.5712, 0.0802, 0.5495], ["O", 0.7083, 0.2104, 0.7204], ["Zr", 0.9221, 0.3854, 0.5599], ["N", 0.1105, 0.1474, 0.5998], ["O", 0.8591, 0.0992, 0.8265], ["N", 0.3791, 0.4215, 0.5405], ["La", 0.511, 0.6883, 0.5303], ["O", 0.5987, 0.7506, 0.4371], ["Zr", 0.1397, 0.163, 0.685], ["Zr", 0.7687, 0.8914, 0.3901], ["O", 0.2735, 0.8969, 0.5366], ["La", 0.8162, 0.7264, 0.6201], ["Zr", 0.2109, 0.6633, 0.2859], ["N", 0.087, 0.478, 0.6117], ["H", 0.0521, 0.3811, 0.2683], ["H", 0.3168, 0.7876, 0.1917], ["H", 0.3482, 0.6577, 0.1968], ["H", 0.8958, 0.9133, 0.2884], ["H", 0.6087, 0.6666, 0.9244], ["H", 0.9572, 0.6358, 0.9046], ["H", 0.1135, 0.7006, 0.8788], ["H", 0.0256, 0.9129, 0.8986]]}, "structure_after_r2scan": {"lattice_angstrom": [[11.0, 0.0, 0.0], [-5.5, 9.526, 0.0], [0.0, 0.0, 25.53]], "sites_fractional": [["Mo", 0.1348, 0.7369, 0.0455], ["S", 0.8011, 0.404, 0.9836], ["S", 0.8015, 0.4019, 0.1064], ["Mo", 0.3007, 0.0703, 0.0448], ["S", 0.9676, 0.7381, 0.9859], ["S", 0.9688, 0.7384, 0.1071], ["Mo", 0.1347, 0.2374, 0.0446], ["S", 0.8007, 0.9034, 0.9832], ["S", 0.8004, 0.9043, 0.1059], ["Mo", 0.3011, 0.5702, 0.0452], ["S", 0.9677, 0.2368, 0.983], ["S", 0.9674, 0.2364, 0.1055], ["Mo", 0.4671, 0.9039, 0.0447], ["S", 0.1357, 0.571, 0.9838], ["S", 0.1338, 0.569, 0.1062], ["Mo", 0.4673, 0.4026, 0.0455], ["S", 0.1344, 0.0707, 0.9835], ["S", 0.1349, 0.0716, 0.1061], ["Mo", 0.6347, 0.737, 0.0446], ["S", 0.3023, 0.4042, 0.9836], ["S", 0.3004, 0.4031, 0.1064], ["Mo", 0.8003, 0.0702, 0.0444], ["S", 0.4669, 0.7374, 0.984], ["S", 0.4693, 0.7376, 0.1053], ["Mo", 0.6343, 0.2366, 0.0447], ["S", 0.2999, 0.9032, 0.9835], ["S", 0.3014, 0.9044, 0.1061], ["Mo", 0.8021, 0.5699, 0.0463], ["S", 0.4675, 0.237, 0.9834], ["S", 0.4677, 0.2359, 0.1061], ["Mo", 0.9677, 0.905, 0.0453], ["S", 0.6361, 0.5681, 0.9856], ["S", 0.6341, 0.5704, 0.1066], ["Mo", 0.9681, 0.4036, 0.0445], ["S", 0.6333, 0.0699, 0.983], ["S", 0.6343, 0.0702, 0.1058], ["La", 0.1313, 0.4546, 0.7066], ["La", 0.3735, 0.298, 0.4602], ["Zr", 0.0196, 0.7736, 0.3624], ["Zr", 0.1251, 0.5951, 0.4633], ["O", 0.8115, 0.9333, 0.6366], ["Zr", 0.2696, 0.9554, 0.4535], ["O", 0.9813, 0.2085, 0.6892], ["N", 0.0042, 0.6273, 0.8761], ["O", 0.3263, 0.6305, 0.4624], ["Zr", 0.4721, 0.1175, 0.6965], ["O", 0.6838, 0.9192, 0.5387], ["N", 0.7595, 0.759, 0.7981], ["O", 0.3014, 0.0981, 0.8446], ["O", 0.358, 0.5966, 0.7449], ["Zr", 0.5835, 0.388, 0.5739], ["N", 0.018, 0.2618, 0.5208], ["O", 0.3015, 0.7763, 0.8636], ["O", 0.7002, 0.4582, 0.6376], ["Zr", 0.4512, 0.7523, 0.4024], ["Zr", 0.6677, 0.4849, 0.3777], ["N", 0.0174, 0.9681, 0.7289], ["O", 0.7376, 0.1395, 0.4657], ["O", 0.4291, 0.9102, 0.4262], ["O", 0.9317, 0.0267, 0.4238], ["O", 0.6387, 0.4555, 0.4505], ["O", 0.9239, 0.8702, 0.5413], ["O", 0.2262, 0.28, 0.7487], ["N", 0.2644, 0.0416, 0.6715], ["O", 0.1438, 0.379, 0.8483], ["O", 0.8158, 0.7061, 0.4004], ["N", 0.0201, 0.5792, 0.5304], ["O", 0.2245, 0.0756, 0.5006], ["La", 0.7747, 0.4407, 0.7219], ["O", 0.6903, 0.9405, 0.7271], ["O", 0.4352, 0.1654, 0.5843], ["O", 0.6723, 0.2986, 0.3663], ["Zr", 0.7982, 0.8298, 0.7261], ["O", 0.5807, 0.8801, 0.8332], ["O", 0.8664, 0.5533, 0.3394], ["Zr", 0.9206, 0.7101, 0.8143], ["N", 0.4435, 0.9895, 0.7602], ["N", 0.1884, 0.9914, 0.3841], ["Zr", 0.2052, 0.3415, 0.5831], ["La", 0.3768, 0.6163, 0.8382], ["N", 0.995, 0.4286, 0.4185], ["O", 0.5528, 0.017, 0.6459], ["Zr", 0.4396, 0.4525, 0.7271], ["O", 0.8971, 0.6945, 0.7142], ["O", 0.2965, 0.3848, 0.6582], ["N", 0.3237, 0.7105, 0.2146], ["Zr", 0.9641, 0.2302, 0.4417], ["Zr", 0.62, 0.1097, 0.4058], ["O", 0.9726, 0.4509, 0.7637], ["N", 0.5182, 0.3107, 0.732], ["Zr", 0.8907, 0.0256, 0.5608], ["Zr", 0.7606, 0.8743, 0.8567], ["La", 0.5295, 0.3076, 0.8278], ["O", 0.3412, 0.6343, 0.3388], ["O", 0.2036, 0.2362, 0.3026], ["O", 0.0784, 0.8067, 0.6176], ["O", 0.1235, 0.8015, 0.781], ["O", 0.4741, 0.1429, 0.4508], ["Zr", 0.8979, 0.3832, 0.3497], ["O", 0.3764, 0.7114, 0.593], ["Zr", 0.1789, 0.6843, 0.5942], ["O", 0.8329, 0.1841, 0.3685], ["Zr", 0.2697, 0.4061, 0.3433], ["O", 0.4705, 0.452, 0.3623], ["O", 0.2104, 0.7147, 0.6773], ["Zr", 0.6575, 0.054, 0.791], ["Zr", 0.2237, 0.0201, 0.5801], ["La", 0.1114, 0.1581, 0.8232], ["O", 0.6236, 0.9199, 0.3662], ["La", 0.462, 0.7792, 0.6815], ["Zr", 0.1178, 0.8447, 0.7006], ["O", 0.7709, 0.505, 0.8131], ["N", 0.9551, 0.8781, 0.8707], ["N", 0.678, 0.5958, 0.5515], ["N", 0.0946, 0.7454, 0.4325], ["O", 0.1366, 0.755, 0.3045], ["O", 0.7138, 0.3253, 0.545], ["O", 0.6826, 0.2123, 0.8367], ["O", 0.609, 0.6509, 0.6918], ["Zr", 0.7796, 0.098, 0.6688], ["Zr", 0.3002, 0.9208, 0.821], ["N", 0.9206, 0.9046, 0.3269], ["Zr", 0.0961, 0.093, 0.359], ["O", 0.591, 0.6916, 0.8938], ["N", 0.0804, 0.4307, 0.2966], ["O", 0.4605, 0.4652, 0.8063], ["La", 0.9321, 0.381, 0.846], ["La", 0.8568, 0.6603, 0.4899], ["O", 0.8082, 0.1658, 0.5942], ["N", 0.1688, 0.2853, 0.4046], ["La", 0.5745, 0.0639, 0.5477], ["O", 0.7106, 0.1951, 0.7204], ["Zr", 0.9261, 0.3669, 0.5581], ["N", 0.1113, 0.1285, 0.6003], ["O", 0.8556, 0.0811, 0.8259], ["N", 0.3838, 0.4025, 0.5413], ["La", 0.515, 0.671, 0.5287], ["O", 0.6051, 0.7352, 0.4359], ["Zr", 0.1393, 0.1447, 0.6858], ["Zr", 0.774, 0.8734, 0.3879], ["O", 0.2783, 0.8795, 0.5382], ["La", 0.817, 0.7117, 0.6192], ["Zr", 0.2145, 0.6439, 0.2834], ["N", 0.09, 0.4606, 0.6106], ["H", 0.0536, 0.3528, 0.2696], ["H", 0.3463, 0.7991, 0.1947], ["H", 0.384, 0.6734, 0.1995], ["H", 0.9097, 0.8962, 0.2873], ["H", 0.6202, 0.6243, 0.9012], ["H", 0.9539, 0.6229, 0.91], ["H", 0.1101, 0.685, 0.8834], ["H", 0.0249, 0.8928, 0.8997]]}, "definitions": "The barrier for holes is the channel's valence edge less the insulator's, and that for electrons is the insulator's conduction edge less the channel's. By our own rule, the glass's valence edge passes over one filled level for every 20 anions, which in oxides usually puts it 0.2 to 0.7 eV under the highest, and with nitrogen can put it further. Its conduction edge passes over up to as many empty levels that are spread over fewer than ten atoms.", "run_times": ["r²SCAN and HSE06 on the channel in our DFT code, 2 runs (3 to 12 atoms): 8 to 30 s each on 16 vCPUs (AMD EPYC, Intel Xeon).", "melt, quench and vibrations of the glass with PET-MAD, 6 runs (97 atoms): 1,765 to 2,330 s each on 4 vCPUs (AMD EPYC).", "r²SCAN relaxation of the glass in our DFT code, 6 runs (97 atoms): 179 to 598 s each on 16 vCPUs (AMD EPYC).", "levels of the glass in our DFT code, once with HSE06 and twice with dielectric-dependent PBE0, 6 runs (97 atoms): 242 to 508 s each on 16 vCPUs (AMD EPYC, Intel Xeon).", "melt and quench of the film with PET-MAD, 16 runs (116 atoms): 1,036 to 2,234 s each on 4 vCPUs (AMD EPYC, Intel Xeon).", "relaxation of the sheet on the film with PET-MAD and D3, 16 runs (152 atoms): 264 to 747 s each on 4 vCPUs (AMD EPYC, Intel Xeon).", "r²SCAN+rVV10 relaxation of the stack in our DFT code, 16 runs (152 atoms): 82 to 581 s each on 16 vCPUs (AMD EPYC, Intel Xeon)."]}